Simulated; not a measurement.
{"material": "amorphous Ba₀.₈La₀.₂O₁.₁ on Si", "family": "amorphous insulators on silicon, germanium and other cubic channels", "design": {"channel": "Si", "host": "Ba", "guest": "La", "share": 0.2, "nitrogen": 0}, "what": "one periodic stack of amorphous Ba₀.₈La₀.₂O₁.₁ and Si(001), with two interfaces", "formula": "Ba40La10O71Si88", "method": "A stack is periodic, with two abrupt interfaces on Si(001), and has no native oxide, interlayer, hydrogen or fixed charge. The insulator has just enough extra anions to take the electrons of the faces' cut bonds. The insulator was melted and quenched between the faces by the learned potential PET-MAD, with every mass set to 25 u, under restraints that keep the channel whole, its back bonds free of anions, the anions apart and the film unpolarised. Then r²SCAN relaxed it for up to about eight steps at one k-point, with the channel's inner planes held, and lined up the two sides by the potentials at their atoms. The insulator's edges are medians over 6 cells of the glass alone, which PET-MAD quenched and r²SCAN relaxed. They are from PBE0 with 1/ε∞ of exact exchange, in one snapshot of PET-MAD's zero-point and 300 K vibrations. The channel's edges are HSE06's at r²SCAN's lattice, with the valence edge raised as spin–orbit coupling raises r²SCAN's. The code is our DFT code, but for the channel's lattice and spin–orbit shift and the glass's ε∞, which are VASP's.", "check_against_measurements": {"summary": "This method failed its check, against internal photoemission from one group on 12 channels and photoemission from seven groups on silicon. Between channels, a change in the insulator's conduction edge over the channel's valence edge was 0.68 eV off (root mean square), where 0.5 was allowed and predicting no change gives 0.70. A change of insulator was 0.69 eV off for electrons, against 0.64, and 0.87 for holes, against 0.92. Without silica, both were about twice as far off as predicting no change. Against internal photoemission, the conduction edges of insulators other than silica lay 0.5 eV too low on silicon, on average, and 0.5 eV too high on germanium. Barriers for holes were 0.7 eV too high on average, and Al₂O₃'s and HfO₂'s on silicon 0.9 to 2.3 eV too high. Nine of the alloy channels weren't compared, SiGe among them. The channel's gap, which the barrier for electrons subtracts, is unchecked, as are the density, the permittivity and the bonds.", "properties": {}}, "caveats": ["The potential feels no long-range field, and it sets where the ions near the interface end up, and so the interface's dipole. Melting eight pairs again in r²SCAN moved their mean barriers by up to 0.7 eV, and the standard errors leave that out.", "A stack has a gap if r²SCAN gives it over 0.3 eV at its one k-point. The others are averaged in, and the mean is unsound if they are the majority.", "By our own rule, a cell is partly crystallised if its cations' strongest Bragg peak is over half a perfect crystal's. Glassy ones have 0.15 to 0.4 of it, and some lie between.", "The hybrid's gaps of these glasses can miss those of real films by about 2 eV either way. Silica's is 9.9 eV against a measured 8.9 (Afanas'ev and Stesmans, 2000)."], "this_stack": {"electron_barrier_ev": 1.059, "hole_barrier_ev": 2.028, "r2scan_gap_at_one_k_point_ev": 1.185}, "mean_of_all_stacks": {"electron_barrier_ev": 1.065, "hole_barrier_ev": 2.023, "percent_with_a_gap": 60.0}, "partly_crystallised": false, "strongest_bragg_peak_of_the_cations": 0.259, "mean_atom_of_the_channel_faces": {"bonds_to_insulator_anions": 2.0, "bonds_to_insulator_cations": 0.0, "bonds_along_the_face": 0.0, "share_with_under_four_bonds": 0.0}, "largest_force_left_ev_angstrom": 0.1, "quench_ps": 13.8, "structure_from_learned_potential": {"lattice_angstrom": [[10.88, 0.0, 0.0], [0.0, 10.88, 0.0], [0.0, 0.0, 38.051]], "sites_fractional": [["Si", 0.9768, 0.9877, 0.3555], ["Si", 0.2642, 0.2738, 0.3581], ["Si", 0.0189, 0.5202, 0.3562], ["Si", 0.2351, 0.7245, 0.3605], ["Si", 0.5205, 0.0198, 0.3611], ["Si", 0.7298, 0.2321, 0.3574], ["Si", 0.4746, 0.4866, 0.3597], ["Si", 0.7652, 0.7773, 0.3585], ["Si", 0.1245, 0.3768, 0.3208], ["Si", 0.3744, 0.1249, 0.3247], ["Si", 0.128, 0.8738, 0.3245], ["Si", 0.3738, 0.6257, 0.322], ["Si", 0.621, 0.3787, 0.324], ["Si", 0.8704, 0.1278, 0.3201], ["Si", 0.6215, 0.8788, 0.3227], ["Si", 0.8719, 0.6294, 0.3232], ["Si", 0.9999, 0.2508, 0.2857], ["Si", 0.2506, 0.0, 0.2877], ["Si", 0.0009, 0.7516, 0.2868], ["Si", 0.2509, 0.5011, 0.2854], ["Si", 0.4991, 0.2502, 0.2871], ["Si", 0.7471, 0.9993, 0.2853], ["Si", 0.4997, 0.7508, 0.2868], ["Si", 0.7491, 0.5006, 0.2874], ["Si", 0.125, 0.125, 0.2502], ["Si", 0.375, 0.375, 0.2502], ["Si", 0.125, 0.625, 0.2502], ["Si", 0.375, 0.875, 0.2502], ["Si", 0.625, 0.125, 0.2502], ["Si", 0.875, 0.375, 0.2502], ["Si", 0.625, 0.625, 0.2502], ["Si", 0.875, 0.875, 0.2502], ["Si", 0.0, 0.0, 0.2144], ["Si", 0.25, 0.25, 0.2144], ["Si", 0.0, 0.5, 0.2144], ["Si", 0.25, 0.75, 0.2144], ["Si", 0.5, 0.0, 0.2144], ["Si", 0.75, 0.25, 0.2144], ["Si", 0.5, 0.5, 0.2144], ["Si", 0.75, 0.75, 0.2144], ["Si", 0.125, 0.375, 0.1787], ["Si", 0.375, 0.125, 0.1787], ["Si", 0.125, 0.875, 0.1787], ["Si", 0.375, 0.625, 0.1787], ["Si", 0.625, 0.375, 0.1787], ["Si", 0.875, 0.125, 0.1787], ["Si", 0.625, 0.875, 0.1787], ["Si", 0.875, 0.625, 0.1787], ["Si", 0.0, 0.25, 0.143], ["Si", 0.25, 0.0, 0.143], ["Si", 0.0, 0.75, 0.143], ["Si", 0.25, 0.5, 0.143], ["Si", 0.5, 0.25, 0.143], ["Si", 0.75, 0.0, 0.143], ["Si", 0.5, 0.75, 0.143], ["Si", 0.75, 0.5, 0.143], ["Si", 0.125, 0.125, 0.1072], ["Si", 0.375, 0.375, 0.1072], ["Si", 0.125, 0.625, 0.1072], ["Si", 0.375, 0.875, 0.1072], ["Si", 0.625, 0.125, 0.1072], ["Si", 0.875, 0.375, 0.1072], ["Si", 0.625, 0.625, 0.1072], ["Si", 0.875, 0.875, 0.1072], ["Si", 0.999, 0.0009, 0.0723], ["Si", 0.2502, 0.2503, 0.0714], ["Si", 0.9988, 0.5016, 0.0698], ["Si", 0.2494, 0.7506, 0.0708], ["Si", 0.5, 0.9994, 0.0705], ["Si", 0.7504, 0.2513, 0.0712], ["Si", 0.4992, 0.5022, 0.0723], ["Si", 0.7501, 0.7501, 0.0703], ["Si", 0.1275, 0.3765, 0.0349], ["Si", 0.374, 0.1242, 0.0348], ["Si", 0.1218, 0.8769, 0.0361], ["Si", 0.3768, 0.6264, 0.0356], ["Si", 0.6271, 0.3814, 0.0367], ["Si", 0.8791, 0.1283, 0.0361], ["Si", 0.6238, 0.8755, 0.0337], ["Si", 0.8752, 0.6269, 0.0326], ["Si", 0.0234, 0.2316, 0.9999], ["Si", 0.2251, 0.0181, 0.0002], ["Si", 0.982, 0.7767, 0.9983], ["Si", 0.2736, 0.4823, 0.0], ["Si", 0.485, 0.2734, 0.0026], ["Si", 0.7717, 0.9879, 0.0009], ["Si", 0.5162, 0.7288, 0.998], ["Si", 0.726, 0.5221, 0.9979], ["O", 0.9548, 0.1422, 0.7833], ["O", 0.2858, 0.7581, 0.399], ["Ba", 0.7628, 0.0768, 0.7516], ["O", 0.706, 0.1368, 0.8192], ["O", 0.6279, 0.2615, 0.5025], ["Ba", 0.1601, 0.2418, 0.5047], ["Ba", 0.7158, 0.5173, 0.8656], ["O", 0.0341, 0.7386, 0.9598], ["O", 0.832, 0.7166, 0.6532], ["O", 0.6439, 0.6825, 0.8139], ["Ba", 0.2206, 0.4241, 0.8486], ["O", 0.2829, 0.0553, 0.4744], ["O", 0.335, 0.2544, 0.8952], ["O", 0.0522, 0.8088, 0.8041], ["Ba", 0.238, 0.9905, 0.4125], ["Ba", 0.8764, 0.6492, 0.7899], ["Ba", 0.9258, 0.8311, 0.7019], ["Ba", 0.8437, 0.3847, 0.5017], ["O", 0.9435, 0.223, 0.5424], ["O", 0.2095, 0.2386, 0.3966], ["O", 0.5098, 0.5641, 0.5795], ["O", 0.4584, 0.7758, 0.9613], ["O", 0.8247, 0.4014, 0.6423], ["O", 0.1258, 0.126, 0.9888], ["O", 0.1726, 0.6461, 0.6246], ["O", 0.3819, 0.7262, 0.5094], ["Ba", 0.3573, 0.396, 0.7307], ["O", 0.5048, 0.1007, 0.6576], ["Ba", 0.7723, 0.0059, 0.4237], ["O", 0.9721, 0.4644, 0.3928], ["La", 0.0169, 0.343, 0.7645], ["O", 0.2696, 0.6024, 0.6986], ["Ba", 0.2428, 0.9054, 0.5219], ["O", 0.8212, 0.0359, 0.6817], ["Ba", 0.5173, 0.1427, 0.8552], ["O", 0.5702, 0.5278, 0.7379], ["La", 0.763, 0.2598, 0.938], ["O", 0.8722, 0.8789, 0.9893], ["O", 0.7149, 0.7451, 0.3971], ["La", 0.5011, 0.7608, 0.5614], ["O", 0.38, 0.3772, 0.9905], ["Ba", 0.9989, 0.3419, 0.5927], ["O", 0.5498, 0.2128, 0.7373], ["Ba", 0.8161, 0.744, 0.5099], ["Ba", 0.7689, 0.0883, 0.5199], ["Ba", 0.8009, 0.8604, 0.9195], ["O", 0.4918, 0.8279, 0.695], ["La", 0.0593, 0.7972, 0.8631], ["O", 0.057, 0.7872, 0.5302], ["O", 0.918, 0.5443, 0.5573], ["Ba", 0.3192, 0.4623, 0.6086], ["O", 0.4814, 0.9785, 0.4003], ["O", 0.6843, 0.9085, 0.4768], ["Ba", 0.7532, 0.8976, 0.8303], ["Ba", 0.4906, 0.0055, 0.9418], ["O", 0.8766, 0.4053, 0.8096], ["O", 0.0106, 0.0486, 0.3931], ["O", 0.8646, 0.7054, 0.8727], ["Ba", 0.0624, 0.1464, 0.685], ["O", 0.9721, 0.5991, 0.7298], ["O", 0.7578, 0.8304, 0.7521], ["O", 0.3686, 0.3796, 0.3685], ["La", 0.8985, 0.2103, 0.8435], ["Ba", 0.1429, 0.568, 0.5182], ["Ba", 0.2488, 0.4868, 0.4259], ["Ba", 0.0769, 0.5112, 0.6725], ["Ba", 0.1527, 0.051, 0.7941], ["O", 0.0556, 0.4029, 0.4657], ["O", 0.7056, 0.7928, 0.5693], ["O", 0.2109, 0.3973, 0.5569], ["O", 0.6165, 0.2976, 0.8956], ["O", 0.1165, 0.2097, 0.842], ["O", 0.8924, 0.1634, 0.4626], ["La", 0.4443, 0.3965, 0.9214], ["Ba", 0.4456, 0.7515, 0.8498], ["O", 0.1776, 0.2946, 0.646], ["O", 0.7839, 0.2743, 0.395], ["O", 0.1575, 0.6249, 0.8897], ["O", 0.1288, 0.6181, 0.3673], ["O", 0.5927, 0.9348, 0.881], ["La", 0.3146, 0.7697, 0.6606], ["Ba", 0.0036, 0.5034, 0.9324], ["O", 0.7266, 0.0419, 0.9632], ["O", 0.9727, 0.2807, 0.963], ["O", 0.2354, 0.5326, 0.9616], ["O", 0.9374, 0.9885, 0.8771], ["Ba", 0.4074, 0.0444, 0.7181], ["O", 0.8419, 0.3214, 0.7288], ["Ba", 0.6953, 0.2323, 0.6746], ["O", 0.8824, 0.3395, 0.8938], ["Ba", 0.4743, 0.1883, 0.4565], ["O", 0.3486, 0.3715, 0.4738], ["O", 0.5101, 0.5382, 0.3979], ["O", 0.8726, 0.8827, 0.3661], ["Ba", 0.7396, 0.5165, 0.4148], ["O", 0.6871, 0.5794, 0.478], ["Ba", 0.6448, 0.9019, 0.6476], ["Ba", 0.148, 0.1083, 0.9066], ["La", 0.2483, 0.7457, 0.9361], ["O", 0.5423, 0.2341, 0.9651], ["La", 0.5589, 0.7341, 0.7528], ["Ba", 0.2, 0.6829, 0.7614], ["O", 0.2019, 0.4639, 0.7823], ["O", 0.3933, 0.8118, 0.7835], ["O", 0.1843, 0.2071, 0.7386], ["O", 0.2665, 0.9607, 0.9631], ["Ba", 0.5076, 0.4642, 0.5126], ["Ba", 0.6626, 0.3619, 0.7766], ["Ba", 0.5247, 0.7655, 0.4456], ["La", 0.991, 0.2617, 0.4196], ["Ba", 0.9933, 0.7455, 0.5933], ["O", 0.6287, 0.1245, 0.3692], ["Ba", 0.3273, 0.0894, 0.6228], ["Ba", 0.7712, 0.5331, 0.6974], ["O", 0.2111, 0.956, 0.6717], ["Ba", 0.7364, 0.5635, 0.6013], ["O", 0.4033, 0.8656, 0.6061], ["O", 0.7687, 0.4658, 0.9605], ["O", 0.4645, 0.5356, 0.8784], ["O", 0.6218, 0.6262, 0.9875], ["O", 0.244, 0.8854, 0.89]]}, "structure_after_r2scan": {"lattice_angstrom": [[10.88, 0.0, 0.0], [0.0, 10.88, 0.0], [0.0, 0.0, 38.051]], "sites_fractional": [["Si", 0.9776, 0.9816, 0.3547], ["Si", 0.2654, 0.2708, 0.3566], ["Si", 0.022, 0.5165, 0.3566], ["Si", 0.2357, 0.7199, 0.3598], ["Si", 0.5231, 0.0159, 0.3595], ["Si", 0.731, 0.2275, 0.357], ["Si", 0.4746, 0.4833, 0.3588], ["Si", 0.767, 0.7708, 0.357], ["Si", 0.1251, 0.3752, 0.3204], ["Si", 0.3755, 0.1217, 0.324], ["Si", 0.1292, 0.8701, 0.324], ["Si", 0.3743, 0.6231, 0.3216], ["Si", 0.6234, 0.3764, 0.324], ["Si", 0.8723, 0.1248, 0.32], ["Si", 0.6233, 0.8747, 0.322], ["Si", 0.8751, 0.6244, 0.3229], ["Si", 0.9996, 0.2498, 0.2855], ["Si", 0.2501, 0.9984, 0.2872], ["Si", 0.0006, 0.7499, 0.2866], ["Si", 0.2504, 0.5001, 0.285], ["Si", 0.4994, 0.2496, 0.287], ["Si", 0.7472, 0.9985, 0.2851], ["Si", 0.4991, 0.7495, 0.2863], ["Si", 0.7495, 0.4992, 0.287], ["Si", 0.125, 0.125, 0.2502], ["Si", 0.375, 0.375, 0.2502], ["Si", 0.125, 0.625, 0.2502], ["Si", 0.375, 0.875, 0.2502], ["Si", 0.625, 0.125, 0.2502], ["Si", 0.875, 0.375, 0.2502], ["Si", 0.625, 0.625, 0.2502], ["Si", 0.875, 0.875, 0.2502], ["Si", 0.0, 0.0, 0.2144], ["Si", 0.25, 0.25, 0.2144], ["Si", 0.0, 0.5, 0.2144], ["Si", 0.25, 0.75, 0.2144], ["Si", 0.5, 0.0, 0.2144], ["Si", 0.75, 0.25, 0.2144], ["Si", 0.5, 0.5, 0.2144], ["Si", 0.75, 0.75, 0.2144], ["Si", 0.125, 0.375, 0.1787], ["Si", 0.375, 0.125, 0.1787], ["Si", 0.125, 0.875, 0.1787], ["Si", 0.375, 0.625, 0.1787], ["Si", 0.625, 0.375, 0.1787], ["Si", 0.875, 0.125, 0.1787], ["Si", 0.625, 0.875, 0.1787], ["Si", 0.875, 0.625, 0.1787], ["Si", 0.0, 0.25, 0.143], ["Si", 0.25, 0.0, 0.143], ["Si", 0.0, 0.75, 0.143], ["Si", 0.25, 0.5, 0.143], ["Si", 0.5, 0.25, 0.143], ["Si", 0.75, 0.0, 0.143], ["Si", 0.5, 0.75, 0.143], ["Si", 0.75, 0.5, 0.143], ["Si", 0.125, 0.125, 0.1072], ["Si", 0.375, 0.375, 0.1072], ["Si", 0.125, 0.625, 0.1072], ["Si", 0.375, 0.875, 0.1072], ["Si", 0.625, 0.125, 0.1072], ["Si", 0.875, 0.375, 0.1072], ["Si", 0.625, 0.625, 0.1072], ["Si", 0.875, 0.875, 0.1072], ["Si", 0.9994, 0.9999, 0.0722], ["Si", 0.2512, 0.249, 0.0715], ["Si", 0.0001, 0.4999, 0.0701], ["Si", 0.2509, 0.749, 0.071], ["Si", 0.5009, 0.9982, 0.0706], ["Si", 0.7511, 0.2506, 0.0713], ["Si", 0.4997, 0.5016, 0.0723], ["Si", 0.7508, 0.7488, 0.0703], ["Si", 0.1286, 0.3746, 0.0351], ["Si", 0.3748, 0.1223, 0.0351], ["Si", 0.1231, 0.8743, 0.0364], ["Si", 0.377, 0.6244, 0.0352], ["Si", 0.6277, 0.3802, 0.0369], ["Si", 0.8784, 0.1271, 0.0358], ["Si", 0.6242, 0.8738, 0.0338], ["Si", 0.8759, 0.6237, 0.0329], ["Si", 0.0253, 0.2289, 0.0002], ["Si", 0.2261, 0.0153, 0.0007], ["Si", 0.983, 0.7732, 0.9989], ["Si", 0.275, 0.4782, 0.9998], ["Si", 0.4863, 0.2714, 0.0032], ["Si", 0.773, 0.9842, 0.0008], ["Si", 0.518, 0.7263, 0.9979], ["Si", 0.7267, 0.5191, 0.9978], ["O", 0.9607, 0.1193, 0.7839], ["O", 0.2918, 0.7584, 0.3974], ["Ba", 0.7794, 0.0388, 0.7502], ["O", 0.7072, 0.1143, 0.8184], ["O", 0.6328, 0.2219, 0.5076], ["Ba", 0.1649, 0.2048, 0.5035], ["Ba", 0.7189, 0.4955, 0.8634], ["O", 0.034, 0.7334, 0.9604], ["O", 0.8435, 0.674, 0.6503], ["O", 0.645, 0.6695, 0.813], ["Ba", 0.2245, 0.4076, 0.8491], ["O", 0.2927, 0.0192, 0.4728], ["O", 0.34, 0.2322, 0.8971], ["O", 0.0572, 0.7854, 0.8028], ["Ba", 0.2416, 0.9881, 0.4093], ["Ba", 0.8787, 0.6305, 0.7884], ["Ba", 0.9358, 0.7951, 0.6978], ["Ba", 0.8444, 0.3477, 0.5026], ["O", 0.956, 0.1752, 0.5427], ["O", 0.2083, 0.234, 0.3947], ["O", 0.5132, 0.5308, 0.5786], ["O", 0.46, 0.7718, 0.961], ["O", 0.8292, 0.3648, 0.6413], ["O", 0.1268, 0.1227, 0.9891], ["O", 0.1766, 0.6101, 0.6219], ["O", 0.3767, 0.678, 0.5082], ["Ba", 0.3611, 0.3682, 0.7305], ["O", 0.5151, 0.0607, 0.6544], ["Ba", 0.7751, 0.993, 0.4232], ["O", 0.9732, 0.4576, 0.3927], ["La", 0.0209, 0.323, 0.7635], ["O", 0.2719, 0.5667, 0.6974], ["Ba", 0.24, 0.861, 0.517], ["O", 0.838, 0.9958, 0.6803], ["Ba", 0.5181, 0.1259, 0.8552], ["O", 0.578, 0.4946, 0.7377], ["La", 0.7672, 0.2516, 0.9385], ["O", 0.8747, 0.8762, 0.9896], ["O", 0.7152, 0.7362, 0.3955], ["La", 0.5029, 0.7244, 0.5595], ["O", 0.3821, 0.3742, 0.99], ["Ba", 0.0075, 0.3007, 0.5925], ["O", 0.5706, 0.1671, 0.734], ["Ba", 0.8126, 0.7121, 0.5062], ["Ba", 0.7778, 0.0472, 0.5212], ["Ba", 0.7962, 0.8399, 0.9212], ["O", 0.4974, 0.7878, 0.6926], ["La", 0.0569, 0.7822, 0.8628], ["O", 0.0476, 0.7542, 0.5263], ["O", 0.9288, 0.5049, 0.5574], ["Ba", 0.3239, 0.425, 0.6077], ["O", 0.4857, 0.9708, 0.3987], ["O", 0.6825, 0.8867, 0.4743], ["Ba", 0.7504, 0.8793, 0.8327], ["Ba", 0.4902, 0.0037, 0.9417], ["O", 0.8784, 0.3835, 0.8079], ["O", 0.0127, 0.04, 0.3925], ["O", 0.8647, 0.6852, 0.8746], ["Ba", 0.0736, 0.1132, 0.6853], ["O", 0.982, 0.5474, 0.7314], ["O", 0.7686, 0.7886, 0.746], ["O", 0.3695, 0.3761, 0.3674], ["La", 0.9026, 0.1894, 0.8431], ["Ba", 0.1397, 0.5303, 0.5196], ["Ba", 0.2582, 0.4627, 0.4283], ["Ba", 0.0813, 0.4753, 0.6705], ["Ba", 0.1599, 0.032, 0.795], ["O", 0.0639, 0.378, 0.4664], ["O", 0.7082, 0.7539, 0.5669], ["O", 0.2177, 0.3521, 0.5563], ["O", 0.6184, 0.2815, 0.8955], ["O", 0.1195, 0.1917, 0.8428], ["O", 0.8956, 0.1443, 0.4613], ["La", 0.4475, 0.3815, 0.9204], ["Ba", 0.4433, 0.7309, 0.8477], ["O", 0.1828, 0.2598, 0.6446], ["O", 0.7838, 0.2684, 0.3949], ["O", 0.1603, 0.6159, 0.8896], ["O", 0.1302, 0.6149, 0.3688], ["O", 0.5902, 0.919, 0.8809], ["La", 0.3193, 0.7334, 0.6589], ["Ba", 0.0029, 0.498, 0.9316], ["O", 0.7283, 0.0342, 0.9625], ["O", 0.9751, 0.2777, 0.9632], ["O", 0.2339, 0.5273, 0.9616], ["O", 0.9322, 0.9692, 0.8772], ["Ba", 0.417, 0.0068, 0.7166], ["O", 0.8517, 0.2832, 0.7267], ["Ba", 0.7065, 0.1904, 0.6728], ["O", 0.8856, 0.3244, 0.893], ["Ba", 0.4885, 0.1484, 0.4596], ["O", 0.3581, 0.332, 0.4719], ["O", 0.5082, 0.5362, 0.3972], ["O", 0.8734, 0.8766, 0.3653], ["Ba", 0.7405, 0.5049, 0.4132], ["O", 0.7024, 0.5309, 0.478], ["Ba", 0.649, 0.8599, 0.6457], ["Ba", 0.1454, 0.0953, 0.9079], ["La", 0.2478, 0.7403, 0.9365], ["O", 0.5467, 0.2293, 0.9663], ["La", 0.5653, 0.7017, 0.7518], ["Ba", 0.2056, 0.6575, 0.7601], ["O", 0.2165, 0.4404, 0.7825], ["O", 0.3985, 0.7895, 0.7802], ["O", 0.1962, 0.1795, 0.7386], ["O", 0.2677, 0.9566, 0.9637], ["Ba", 0.5093, 0.4343, 0.5113], ["Ba", 0.671, 0.3196, 0.7743], ["Ba", 0.514, 0.7561, 0.4368], ["La", 0.9915, 0.2516, 0.419], ["Ba", 0.9926, 0.7102, 0.5913], ["O", 0.6297, 0.1206, 0.3682], ["Ba", 0.3351, 0.0516, 0.621], ["Ba", 0.7796, 0.4958, 0.6973], ["O", 0.2213, 0.9207, 0.6706], ["Ba", 0.7419, 0.5237, 0.5999], ["O", 0.4142, 0.8284, 0.6054], ["O", 0.7692, 0.4609, 0.9606], ["O", 0.46, 0.5112, 0.8742], ["O", 0.6257, 0.6261, 0.9871], ["O", 0.2365, 0.8752, 0.8898]]}, "definitions": "The barrier for holes is the channel's valence edge less the insulator's, and that for electrons is the insulator's conduction edge less the channel's. By our own rule, the glass's valence edge passes over one filled level for every 20 anions, which in oxides usually puts it 0.2 to 0.7 eV under the highest, and with nitrogen can put it further. Its conduction edge passes over up to as many empty levels that are spread over fewer than ten atoms.", "run_times": ["r²SCAN and HSE06 on the channel's crystal in our DFT code (8 atoms): 26 s on 16 vCPUs (Intel Xeon).", "melt, quench and vibrations of the glass with PET-MAD, 6 runs (84 atoms): 1,101 to 1,841 s each on 4 vCPUs (AMD EPYC).", "r²SCAN relaxation of the glass in our DFT code, 6 runs (84 atoms): 346 to 811 s each on 16 vCPUs (AMD EPYC, Intel Xeon).", "levels of the glass in our DFT code, once with HSE06 and twice with dielectric-dependent PBE0, 6 runs (84 atoms): 245 to 793 s each on 16 vCPUs (AMD EPYC, Intel Xeon).", "melt and quench of the insulator on the channel with PET-MAD, 10 runs (209 atoms): 511 to 1,173 s each on 16 vCPUs (AMD EPYC, Intel Xeon).", "r²SCAN relaxation of the stack in our DFT code, 10 runs (209 atoms): 166 to 552 s each on 16 vCPUs (AMD EPYC, Intel Xeon)."]}